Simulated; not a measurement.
{"formula": "Y4N3S", "space_group": "R-3m", "property": "optical response and colour of a metal", "method": {"name": "r²SCAN", "program": "dft", "known_error": "In our tests on 21 metals, its reflectance near 633 nm missed the measured one by 4 percentage points in the median, but by 19 to 28 in copper, TiN and AuAl₂, and in an earlier test by 38 in VN."}, "notes": ["The spectrum is that of independent particles, without local fields or spin–orbit coupling. The free electrons' damping isn't calculated, but taken as 0.1 eV. The transitions between bands are smeared by 0.1 eV, and their lifetimes, which would smooth peaks and dips, are left out.", "A reflectance is a flat surface's at normal incidence, and the colour is that of its mirror reflection in daylight. They and ε are means over polarisations. The film is free-standing and has that mean ε, and the sunlight is AM1.5G. The sphere is far smaller than the wavelength, and a value for a range is a mean over photon energy. The dip is the lowest clear local minimum from 390 to 750 nm, and its place is only rough.", "The lowest plasmon is taken as the first energy at which ε₁ rises through zero with an ε₂ under 2, or under 5 if that zero is sharp. The strongest peak of energy loss can lie far higher."], "structure": {"cell": {"a": 3.54, "c": 35.736}, "sites": [["Y", "6c", 0, 0, 0.1141], ["Y", "6c", 0, 0, 0.3712], ["N", "3a", 0, 0, 0], ["N", "6c", 0, 0, 0.2529], ["S", "3b", 0, 0, 0.5]], "relaxed_in": "r²SCAN", "starting_structure": "a calculated one from the Alexandria database"}, "values": {"unscreened_plasma_energy_of_free_electrons_eV": 3.56, "least_unscreened_plasma_energy_over_polarisations_eV": 2.13, "polarisation_of_plasmon_and_onset": "across c", "lowest_plasmon_eV": 1.7, "interband_onset_eV": 0.37, "width_of_clear_window_above_plasmon_eV": 1.23, "reflectance_percent": {"450 nm": 18, "550 nm": 9, "633 nm": 12, "650 nm": 20}, "permittivity_at_633_nm": {"ε1": 1.3, "ε2": 0.42}, "dip_in_reflectance": {"wavelength_nm": 610, "reflectance_percent": 4}, "interband_ε2": {"0.5 eV": 18, "0.75 eV": 24, "1 eV": 7.7, "1.25 eV": 4.0, "1.5 eV": 1.8, "2 eV": 0.22, "3 eV": 1.2, "5 eV": 5.0}, "colour_CIELAB": {"L*": 36, "a*": 6, "b*": -23, "C*": 24}, "sunlight_absorbed_by_an_opaque_piece_percent": 57, "daylight_through_a_10_nm_film_percent": 94, "width_of_hyperbolic_range_eV": 0.16, "absorption_of_a_small_sphere_in_water_um2_per_um3": {"400 to 700 nm": 3.6, "700 to 1350 nm": 30}, "mean_interband_ε2_from_800_to_2500_nm": 12}, "ground_state": {"method": "r²SCAN", "program": "dft", "energy_above_hull_meV_per_atom": 1, "magnetic_order": "none"}, "notes_on_the_results": {"notes": ["The free electrons' plasma energy is 3.56 eV (4.1 across c and 2.1 along c). The plasmon is given for light polarised across c, where the crystal conducts best. With the transitions between bands, the lowest plasmon lies at 1.70 eV, where that polarisation's ε₁ rises through zero and ε₂, with the free electrons' part, is 0.84. By axis, the lowest plasmons are: 1.70 eV across c and 1.96 eV (a zero at 0.29 eV is too damped) along c.", "Up to 8 eV, the mean ε₂ of the transitions between bands has a local peak of 30 at 0.6 eV. For light polarised across c, the ε₂ of the transitions between bands first reaches 1 at 0.37 eV. It stays under 1 from the plasmon up to 2.93 eV, which is a clear window of 1.23 eV.", "At 633 nm, by axis, ε is 2.0 + 0.50i across c and −0.01 + 0.26i along c. Depending on the polarisation, it reflects 4% across c and 28% along c, a contrast of 25 points by the unrounded values.", "Between 0.5 and 5 eV, a small sphere of it in water absorbs with its most prominent peak at 1.41 eV, where its cross-section for each volume is 64 μm² per μm³ and ε is −3.2 + 1.7i for the polarisation that absorbs most. The sphere's plasmon needs ε₁ near −3.5 and a small ε₂.", "From 0.34 eV to 0.50 eV the crystal is hyperbolic: ε₁ is negative for one polarisation and positive for another, and in both larger in size than ε₂. The loss matters least at 0.40 eV, where ε is −85 + 26i across c and 35 + 19i along c. Its lower end is set by the positive ε₁, and just beyond it ε is 13 + 15i along c. Its upper end is set by the positive ε₁, and just beyond it ε is 46 + 49i along c."]}, "run_times": {"this_property": ["r²SCAN single point with independent-particle optics (8 atoms, 432 k-points, 60 empty bands): 20 min on 4 vCPUs (AMD EPYC)."]}}